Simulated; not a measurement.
{"formula": "Sc5Zn4Ga", "space_group": "P4/mmm", "property": "magnetic ground state among collinear orders", "method": {"name": "r²SCAN", "program": "dft", "known_error": "On metals with no moment on V to Ni or in an f shell in our tests, it told rightly whether a magnet has a net moment or is an antiferromagnet in 4 of 7, gave moments to 7 of 18 that have no magnetic order, and made weak magnets' moments several times too large. Its competing phases and elements may have used any of our builds. Put on one zero, their energies agreed within 0.13 meV per atom in nine of ten, but about one magnetic run in fifty ended in another state."}, "structure": {"cell": {"a": 3.333, "c": 16.648}, "sites": [["Sc", "1a", 0, 0, 0], ["Sc", "2g", 0, 0, 0.2], ["Sc", "2g", 0, 0, 0.3989], ["Zn", "2h", 0.5, 0.5, 0.1005], ["Zn", "2h", 0.5, 0.5, 0.2983], ["Ga", "1d", 0.5, 0.5, 0.5]], "relaxed_in": "r²SCAN", "starting_structure": "a calculated one from the Alexandria database"}, "values": {"magnetic_order": "none", "kind_of_order_is_decided_in_this_method": true, "net_moment_μB_per_formula_unit": 0.0}, "ground_state": {"method": "r²SCAN", "program": "dft", "energy_above_hull_meV_per_atom": 7}, "notes_on_the_results": {"notes": ["No lower state came from starting with parallel or opposed spins."]}}